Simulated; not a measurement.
{"material": "amorphous SiO₂/largely crystalline HfO₂ with an oxide layer of 75% Ba and 25% Ga", "family": "dipole layers between amorphous silica and largely crystalline hafnia", "design": {"dopant": "Ba", "codopant": "Ga", "share": 25}, "added_cations_1e14_per_cm2": {"Ba": 5.44, "Ga": 1.81}, "method": "Learned potentials made this structure. NEP89 quenched the two films, and PET-MAD relaxed them, and then, with every mass set to 25 u, melted the middle of the stack at 5000 K, held it at 3200 K for 4.5 ps, cooled it to 1400 K in 9 ps and then to 100 K, and relaxed it. r²SCAN at 500 eV (PAW, Γ point, dipole correction) then relaxed it for up to 12 steps, towards 0.12 eV/Å. Atoms tagged 0 stayed where the potentials put them, and those tagged 2 moved as one body. The undoped stacks' and crystalline oxides' values were calculated beforehand in the DFT code, with the same PAW files. A threshold shift is the vacuum step of a blank, which is the same stack with a layer of HfO₂, less this stack's.", "check_against_measurements": "This method missed its check: for six elements, differences between mean shifts were 0.32 V off, where 0.25 was allowed and predicting no change gives 0.44. That supports a large change's direction, and not its size. The other quantities are unchecked. No measured shift was compared for Ba. No measured shift was compared for Ga.", "limits": "There is no silicon channel, gate metal or fixed charge, and the layer was put at the interface by hand. The potentials have no explicit long-range electrostatics. PET-MAD's energies favour large dipoles more than r²SCAN's do, so it probably exaggerates differences between layers. The slab's free faces can set its gap. The melt's height is fixed by an assumed volume for each oxide, which the added thickness mostly repeats.", "note": "This is one small glass. Its step scatters from glass to glass by 0.6 to 1.2 V, depending on the layer, so only the mean of many is a prediction. A state's shares are as the DFT code divides it among the atoms, and another division would give other shares.", "zero_of_the_shifts": "The blank only adds HfO₂ to HfO₂, which should shift nothing, yet its vacuum step lies 0.26 ± 0.05 V from that of the stack with no layer, for an unknown cause. So the zero of these shifts is unsure by about that much, and those from the blank were mostly more negative than the measured ones.", "threshold_shift_of_all_cells_V": {"mean": -0.986, "standard_error": 0.088, "cells": 128, "mean_from_the_stack_with_no_layer": -0.721}, "r2SCAN": {"vacuum_step_hafnia_less_silica_eV": 0.044, "slab_gap_eV": 3.998, "highest_filled_state_shares": {"Si": 0.0, "O": 0.95, "Hf": 0.05, "Ga": 0.0, "Ba": 0.0}, "lowest_empty_state_shares": {"Si": 0.16, "O": 0.66, "Hf": 0.03, "Ga": 0.05, "Ba": 0.1}, "threshold_shift_V": -1.876, "largest_force_left_eV_per_angstrom": 0.088, "dopants": {"Ba": {"effective_coordination_number": 4.94, "oxygen_bond_angstrom": 2.7, "share_of_its_oxygens_on_Si": 0.43, "share_of_its_oxygens_on_Hf": 0.52}, "Ga": {"effective_coordination_number": 3.94, "oxygen_bond_angstrom": 1.866, "share_of_its_oxygens_on_Si": 0.5, "share_of_its_oxygens_on_Hf": 0.17}}, "Si_O_Si_bridges": 43, "oxygens_on_one_Si": 10, "O_O_bonds": 0}, "structure_from_the_learned_potentials": {"cell_angstrom": [10.5, 10.5, 30.0], "elements": "Si O O O O Si O Si O O O O O O O O Si O O O O Si Si O Si Si Si Si O O O O O O O O O Si O O O Si Si O O O Si O Si Si Si Si O O Si O O O O O O O Si Si O O Si Si O Si O O Hf O O O Hf O O Hf O Hf Hf Hf O O O Hf Hf Hf O O O O O O O O O O O Hf O Hf Hf O O O Hf Hf O Hf O Hf O O O O O Hf Hf O O O O O Hf O O O O Hf Hf O Hf O O O O O O O Hf Hf Ga Ba O Ga O O Ba Ba O Ba O O Ba O O Ba O", "tags": "11111001100110100000000001110111011111111100100110011011011010110000000121211111112121121212121212212222112111111121222221222111221221112222122211111111111111111", "positions_angstrom": [[1.783, 8.945, 12.751], [5.932, 3.807, 11.526], [9.491, 1.92, 14.588], [2.26, 4.752, 12.206], [4.193, 0.311, 10.53], [8.188, 0.898, 7.031], [1.486, 5.811, 5.382], [2.853, 0.731, 11.314], [2.275, 7.749, 11.891], [5.612, 6.841, 7.379], [10.018, 4.666, 8.642], [8.256, 3.281, 10.351], [9.261, 4.298, 13.444], [2.063, 1.444, 8.002], [8.788, 9.261, 10.63], [3.98, 1.221, 6.054], [5.26, 0.381, 6.624], [0.76, 6.857, 7.698], [5.217, 0.581, 8.225], [10.128, 4.132, 6.135], [8.543, 2.496, 7.358], [6.962, 6.324, 8.178], [1.515, 7.2, 6.292], [6.756, 0.891, 6.219], [4.861, 9.972, 9.333], [0.945, 4.928, 11.293], [9.603, 2.398, 10.637], [9.322, 10.018, 11.984], [9.312, 0.175, 6.057], [2.786, 2.231, 11.903], [7.836, 5.613, 11.677], [10.398, 6.002, 11.831], [3.102, 7.544, 6.505], [0.262, 9.473, 12.44], [4.039, 3.747, 13.694], [2.143, 8.914, 14.381], [6.242, 9.355, 9.952], [10.133, 3.354, 14.47], [1.649, 0.273, 10.315], [10.23, 1.642, 9.339], [6.57, 5.426, 9.493], [4.816, 4.651, 14.875], [1.259, 4.335, 6.096], [4.125, 8.691, 8.64], [1.598, 5.565, 9.957], [7.865, 5.227, 7.312], [2.407, 1.551, 6.372], [7.342, 8.184, 15.354], [9.072, 5.732, 12.697], [0.943, 5.465, 8.519], [9.067, 4.085, 7.391], [7.755, 9.172, 9.37], [8.379, 9.603, 13.274], [0.387, 9.993, 7.922], [8.634, 8.407, 14.403], [4.581, 1.01, 14.536], [1.448, 0.438, 5.676], [9.237, 1.154, 11.69], [5.288, 6.086, 14.304], [7.754, 7.709, 8.61], [0.25, 3.441, 11.173], [8.077, 10.421, 8.376], [7.122, 4.458, 10.744], [2.614, 3.4, 13.03], [0.643, 8.482, 5.739], [5.111, 9.277, 6.3], [0.287, 9.986, 6.298], [4.492, 8.036, 7.183], [2.027, 2.975, 5.638], [0.948, 0.635, 8.923], [1.867, 4.512, 7.599], [1.362, 3.26, 14.127], [8.433, 9.668, 23.079], [8.54, 1.088, 18.718], [4.552, 9.661, 24.565], [5.785, 9.652, 20.219], [9.601, 0.853, 20.427], [6.072, 3.793, 15.378], [5.012, 8.671, 13.234], [1.629, 4.811, 16.178], [1.518, 6.416, 17.373], [4.84, 7.95, 20.573], [0.598, 0.906, 24.176], [1.186, 7.952, 15.868], [7.318, 0.919, 22.796], [8.971, 6.123, 20.89], [6.122, 4.177, 18.661], [5.849, 0.914, 24.19], [2.349, 6.296, 19.264], [3.19, 6.152, 23.085], [0.37, 10.202, 19.492], [1.743, 9.654, 24.604], [5.938, 6.346, 20.292], [4.552, 6.156, 24.567], [5.887, 2.676, 20.789], [1.744, 6.151, 24.604], [8.707, 7.785, 18.524], [6.997, 6.168, 24.618], [1.747, 2.653, 24.603], [3.439, 6.194, 20.996], [4.602, 4.412, 22.602], [0.6, 7.905, 24.18], [4.598, 0.909, 22.604], [0.599, 4.404, 24.179], [2.131, 2.963, 19.362], [3.038, 0.969, 19.008], [4.555, 2.664, 24.559], [5.78, 1.283, 18.636], [7.205, 2.63, 19.264], [9.588, 7.938, 20.216], [8.796, 3.96, 18.759], [4.688, 0.933, 20.393], [3.484, 4.536, 18.978], [9.764, 4.282, 20.431], [9.845, 0.918, 22.592], [3.385, 2.678, 20.94], [9.849, 7.913, 22.597], [4.602, 7.904, 22.607], [9.802, 9.668, 24.55], [5.849, 4.414, 24.192], [8.435, 6.168, 23.085], [3.612, 7.931, 18.931], [7.32, 7.916, 22.799], [6.998, 2.665, 24.612], [6.995, 9.665, 24.609], [8.665, 9.608, 20.966], [4.985, 4.564, 20.37], [3.32, 9.687, 20.954], [2.071, 0.904, 22.788], [9.804, 6.162, 24.558], [8.51, 2.643, 20.976], [8.433, 2.668, 23.081], [3.188, 9.655, 23.086], [1.084, 7.764, 19.862], [2.195, 9.533, 19.142], [1.039, 4.813, 19.732], [9.847, 4.416, 22.596], [2.076, 7.903, 22.795], [7.32, 4.421, 22.801], [2.072, 4.404, 22.79], [0.443, 2.41, 20.236], [9.806, 2.664, 24.552], [5.851, 7.911, 24.194], [3.188, 2.656, 23.081], [5.599, 7.843, 14.763], [6.867, 9.515, 17.844], [1.707, 9.388, 17.195], [4.047, 9.82, 14.375], [1.298, 6.243, 14.855], [4.655, 8.877, 15.935], [10.454, 1.032, 16.824], [4.42, 6.603, 11.703], [8.852, 6.969, 13.683], [7.828, 5.557, 17.146], [10.192, 4.14, 15.889], [3.636, 4.743, 15.982], [4.301, 2.148, 16.738], [9.886, 8.721, 15.393], [2.718, 10.307, 12.603], [6.61, 2.083, 13.379], [1.773, 2.993, 17.365]]}, "structure_after_r2SCAN": {"cell_angstrom": [10.5, 10.5, 30.0], "elements": "Si O O O O Si O Si O O O O O O O O Si O O O O Si Si O Si Si Si Si O O O O O O O O O Si O O O Si Si O O O Si O Si Si Si Si O O Si O O O O O O O Si Si O O Si Si O Si O O Hf O O O Hf O O Hf O Hf Hf Hf O O O Hf Hf Hf O O O O O O O O O O O Hf O Hf Hf O O O Hf Hf O Hf O Hf O O O O O Hf Hf O O O O O Hf O O O O Hf Hf O Hf O O O O O O O Hf Hf Ga Ba O Ga O O Ba Ba O Ba O O Ba O O Ba O", "tags": "11111001100110100000000001110111011111111100100110011011011010110000000121211111112121121212121212212222112111111121222221222111221221112222122211111111111111111", "positions_angstrom": [[1.713, 8.728, 12.745], [5.802, 3.686, 11.43], [9.248, 1.711, 14.632], [2.138, 4.56, 12.25], [4.166, 0.287, 10.531], [8.188, 0.898, 7.031], [1.486, 5.811, 5.382], [2.798, 0.562, 11.339], [2.149, 7.485, 11.922], [5.612, 6.841, 7.379], [10.018, 4.666, 8.642], [8.186, 3.172, 10.329], [9.116, 4.079, 13.426], [2.063, 1.444, 8.002], [8.777, 9.192, 10.622], [3.98, 1.221, 6.054], [5.26, 0.381, 6.624], [0.76, 6.857, 7.698], [5.217, 0.581, 8.225], [10.128, 4.132, 6.135], [8.543, 2.496, 7.358], [6.962, 6.324, 8.178], [1.515, 7.2, 6.292], [6.756, 0.891, 6.219], [4.861, 9.972, 9.333], [0.859, 4.823, 11.306], [9.532, 2.297, 10.647], [9.283, 9.901, 12.011], [9.312, 0.175, 6.057], [2.649, 2.021, 11.997], [7.708, 5.449, 11.709], [10.275, 5.848, 11.864], [3.102, 7.544, 6.505], [0.23, 9.357, 12.436], [3.856, 3.528, 13.764], [2.034, 8.701, 14.388], [6.248, 9.382, 9.95], [9.927, 3.129, 14.501], [1.624, 0.169, 10.288], [10.205, 1.598, 9.335], [6.567, 5.384, 9.468], [4.592, 4.324, 15.046], [1.259, 4.335, 6.096], [4.125, 8.691, 8.64], [1.544, 5.487, 9.99], [7.865, 5.227, 7.312], [2.407, 1.551, 6.372], [7.21, 8.059, 15.366], [8.95, 5.536, 12.724], [0.943, 5.465, 8.519], [9.067, 4.085, 7.391], [7.752, 9.168, 9.368], [8.328, 9.416, 13.269], [0.387, 9.993, 7.922], [8.509, 8.212, 14.414], [4.438, 0.695, 14.599], [1.448, 0.438, 5.676], [9.2, 1.042, 11.695], [5.144, 5.764, 14.549], [7.754, 7.709, 8.61], [0.176, 3.336, 11.167], [8.077, 10.421, 8.376], [7.031, 4.339, 10.706], [2.422, 3.201, 13.094], [0.643, 8.482, 5.739], [5.111, 9.277, 6.3], [0.287, 9.986, 6.298], [4.492, 8.036, 7.183], [2.027, 2.975, 5.638], [0.948, 0.635, 8.923], [1.867, 4.512, 7.599], [1.146, 3.022, 14.137], [7.94, 9.304, 23.197], [8.09, 0.747, 18.818], [4.059, 9.297, 24.683], [5.312, 9.29, 20.362], [9.157, 0.503, 20.528], [5.809, 3.405, 15.526], [4.887, 8.328, 13.332], [1.372, 4.55, 16.296], [1.205, 6.168, 17.444], [4.364, 7.587, 20.698], [0.105, 0.542, 24.294], [1.061, 7.702, 15.889], [6.825, 0.555, 22.914], [8.489, 5.749, 21.008], [5.617, 3.792, 18.793], [5.357, 0.55, 24.307], [1.86, 5.968, 19.403], [2.697, 5.788, 23.203], [-0.07, 9.925, 19.506], [1.25, 9.29, 24.721], [5.442, 5.968, 20.425], [4.059, 5.791, 24.684], [5.416, 2.303, 20.928], [1.252, 5.787, 24.721], [8.218, 7.422, 18.675], [6.505, 5.803, 24.735], [1.254, 2.288, 24.72], [2.942, 5.839, 21.117], [4.109, 4.047, 22.719], [0.108, 7.54, 24.298], [4.106, 0.545, 22.722], [0.106, 4.04, 24.297], [1.671, 2.632, 19.447], [2.589, 0.643, 19.128], [4.062, 2.299, 24.676], [5.313, 0.913, 18.764], [6.727, 2.266, 19.394], [9.109, 7.56, 20.368], [8.309, 3.603, 18.88], [4.214, 0.572, 20.521], [2.998, 4.212, 19.082], [9.295, 3.912, 20.547], [9.352, 0.554, 22.71], [2.911, 2.364, 21.039], [9.357, 7.548, 22.714], [4.11, 7.539, 22.725], [9.31, 9.303, 24.668], [5.356, 4.05, 24.309], [7.943, 5.803, 23.202], [3.145, 7.581, 19.057], [6.828, 7.551, 22.917], [6.505, 2.301, 24.729], [6.502, 9.301, 24.726], [8.228, 9.258, 21.067], [4.479, 4.182, 20.504], [2.836, 9.337, 21.063], [1.579, 0.54, 22.906], [9.311, 5.798, 24.676], [8.037, 2.271, 21.084], [7.941, 2.304, 23.198], [2.695, 9.291, 23.204], [0.595, 7.453, 19.966], [1.748, 9.203, 19.253], [0.528, 4.481, 19.764], [9.354, 4.052, 22.713], [1.583, 7.538, 22.913], [6.827, 4.057, 22.918], [1.579, 4.039, 22.908], [-0.015, 2.082, 20.349], [9.313, 2.3, 24.67], [5.358, 7.547, 24.312], [2.695, 2.291, 23.199], [5.486, 7.545, 14.875], [6.462, 9.196, 18.002], [1.442, 9.127, 17.258], [3.922, 9.503, 14.444], [1.235, 5.975, 14.916], [4.474, 8.546, 16.029], [10.066, 0.702, 16.926], [4.312, 6.26, 11.866], [8.692, 6.761, 13.714], [7.299, 5.256, 17.391], [9.961, 3.95, 15.891], [3.382, 4.371, 16.114], [3.902, 1.759, 16.829], [9.788, 8.485, 15.379], [2.725, 10.019, 12.535], [6.377, 1.902, 13.426], [1.391, 2.659, 17.427]]}, "run_times": ["melt and quench of 2 cells with the learned potential PET-MAD, 64 runs (161 atoms): 2,061 to 5,702 s each on 4 vCPUs (AMD EPYC, Intel Xeon).", "r²SCAN relaxation, 128 runs (161 atoms): 118 to 1,322 s each on 16 vCPUs (AMD EPYC, Intel Xeon).", "HSE06 single point, 4 runs (161 atoms): 533 to 965 s each on 16 vCPUs (AMD EPYC, Intel Xeon)."]}